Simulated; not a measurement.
{"formula": "Y2PtSn2", "space_group": "C2/m", "property": "band gap", "method": {"name": "HSE06, without phonons or spin–orbit coupling", "program": "dft", "known_error": "In our tests HSE06 closed several narrow gaps, of up to 0.3 eV, and an optical one of 0.75 eV. A zero can also be false where the real crystal has a lower symmetry."}, "caution": "The crystal's structure or ground state is in some doubt; see the notes after the results.", "values": {"band_gap_eV": 0.0}, "structure": {"cell": {"a": 10.93, "b": 4.51, "c": 11.018, "beta": 116.62}, "sites": [["Y", "4i", 0.0003, 0, 0.3278], ["Y", "4i", 0.1843, 0, 0.1222], ["Pt", "4i", 0.2789, 0, 0.6736], ["Sn", "4i", 0.3474, 0, 0.4505], ["Sn", "4i", 0.4661, 0, 0.115]], "relaxed_in": "r²SCAN", "starting_structure": "a guess, made by putting other elements into a known structure and scaling its cell"}, "ground_state": {"method": "r²SCAN", "program": "dft", "energy_above_hull_meV_per_atom": 33, "band_gap_eV": 0.0, "band_gap_with_spin_orbit_eV": 0.0, "magnetic_order": "ferromagnetic", "kind_of_order_is_decided_in_this_method": false}, "notes_on_the_results": {"notes": ["Neither spin has a gap at the Fermi level in HSE06.", "The remaining notes are on the crystal's structure and ground state.", "The magnetic order is undecided, since the lowest states are too close to rank with confidence. DFT often gives a metal weak moments that the real one lacks, so this one's may not be real."]}, "run_times": {"this_property": ["HSE06 single point with band energies (10 atoms, 81 k-points, bands at 14 k-points, spin-polarised): 77 s on 16 vCPUs (AMD EPYC)."]}}